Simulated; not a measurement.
{"formula": "KNiPaS3", "space_group": "Cmcm", "property": "spin–orbit splittings at the band edges", "method": {"name": "r²SCAN with spin–orbit coupling", "program": "dft", "known_error": "In our tests on 11 semiconductors with no atom heavier than tellurium, r²SCAN's split-off energies were typically 5% under the measured ones (in Carrier and Wei, arXiv:cond-mat/0403409), while its gaps are usually too narrow, and its spin splittings have had only one test against measurement (Sakano et al., arXiv:1205.3005)."}, "notes": ["The bands, and so the gap, were made self-consistent with spin–orbit coupling, with no atom moved.", "The crystal has an inversion, which with time reversal keeps every level twofold, so no band's spins are split.", "Coordinates of k are in the reciprocal axes of the conventional cell.", "The remaining notes are on the crystal's structure and ground state.", "Few compounds of Pa have been made, so a missing competing phase is likelier than usual.", "With spin–orbit coupling a gap in r²SCAN is usually too narrow, so it needn't be nearer the real one than the gap without."], "structure": {"cell": {"a": 3.892, "b": 14.018, "c": 10.052}, "sites": [["K", "4c", 0, 0.2583, 0.25], ["Ni", "4c", 0, 0.5276, 0.25], ["Pa", "4a", 0, 0, 0], ["S", "4c", 0, 0.9385, 0.25], ["S", "8f", 0, 0.3773, 0.5693]], "relaxed_in": "r²SCAN", "starting_structure": "a calculated one from the Alexandria database"}, "values": {"r²SCAN_gap_without_the_coupling_eV": 0.66, "r²SCAN_gap_with_the_coupling_eV": 0.51, "valence_top_at": "zone-boundary point k = (0, 1, 0)", "conduction_bottom_at": "zone-boundary point k = (0.5, 0.5, 0)", "valence_spin_splitting_meV": 0, "valence_spin_splitting_coefficient_α_eV_Å": 0, "conduction_spin_splitting_meV": 0, "conduction_spin_splitting_coefficient_α_eV_Å": 0}, "ground_state": {"method": "r²SCAN", "program": "dft", "energy_above_hull_meV_per_atom": 0, "magnetic_order": "none"}, "notes_on_the_results": {"notes": ["Without the coupling, neither edge is a threefold level that lies clear of the other bands, so no split-off energy is given.", "The remaining notes are on the crystal's structure and ground state.", "At its size, the gap in r²SCAN is typically 20 to 40% too narrow, by our tests, and can be under half the real one."]}, "run_times": {"this_property": ["r²SCAN+SOC single point with band energies (12 atoms, 81 k-points, with a search for the band edges over many further k-points): 24 s on 16 vCPUs (Intel Xeon)."]}}